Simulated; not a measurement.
{"formula": "C12H18O2S", "space_group": "P-1", "property": "band gap", "method": {"name": "HSE06, without phonons or spin–orbit coupling, but for the values that name the coupling", "program": "dft", "known_error": "In our tests on crystals of molecules or rare-gas atoms, HSE06's gap was 2 to 4.6 eV narrower than our G₀W₀'s and 3.8 narrower than one measured band gap, though 0.3 above one edge of absorption."}, "notes": ["HSE06's band edges were sought on its k-mesh, at points where the ground state's bands lie at or near their edges, and where its own levels pointed to a narrower gap. So a place that symmetry doesn't fix is usually taken from those bands, and is only rough.", "Coordinates of k are in the reciprocal axes of the conventional cell."], "values": {"band_gap_eV": 5.22, "gap_type": "indirect, but nearly direct", "valence_top_at": "zone-boundary point k = (0, 0.5, 0)", "conduction_bottom_at": "near k = (0.21, 0.03, −0.37)", "least_direct_gap_eV": 5.25, "least_direct_gap_at": "near k = (0.12, 0.1, −0.36)", "band_gap_with_spin_orbit_eV": 5.22}, "structure": {"cell": {"a": 6.488, "b": 8.085, "c": 10.794, "alpha": 97.88, "beta": 94.51, "gamma": 104.16}, "sites": [["C", "2i", -0.0023, 0.1656, 0.1914], ["C", "2i", 0.0232, 0.3508, 0.1664], ["C", "2i", 0.0433, 0.8555, 0.6713], ["C", "2i", 0.0623, 0.7357, 0.4688], ["C", "2i", 0.1806, 0.3302, 0.5661], ["C", "2i", 0.1934, 0.1746, 0.3589], ["C", "2i", 0.2066, 0.4122, 0.0897], ["C", "2i", 0.2239, 0.1256, 0.2232], ["C", "2i", 0.3038, 0.2698, 0.4644], ["C", "2i", 0.4172, 0.4073, 0.1606], ["C", "2i", 0.4211, 0.2214, 0.1703], ["C", "2i", 0.4318, 0.8712, 0.2551], ["H", "2i", 0.0511, 0.4373, 0.2568], ["H", "2i", 0.1191, 0.867, 0.4477], ["H", "2i", 0.1338, 0.9888, 0.6688], ["H", "2i", 0.1302, 0.6426, 0.8796], ["H", "2i", 0.1437, 0.6523, 0.4145], ["H", "2i", 0.1507, 0.9169, 0.9803], ["H", "2i", 0.1812, 0.3303, -0.0029], ["H", "2i", 0.2104, 0.5433, 0.0729], ["H", "2i", 0.2204, 0.2878, 0.6552], ["H", "2i", 0.227, 0.4719, 0.5861], ["H", "2i", 0.4143, 0.7351, 0.2604], ["H", "2i", 0.4289, 0.1534, 0.0765], ["H", "2i", 0.4363, 0.4815, 0.2556], ["H", "2i", 0.4403, 0.0841, 0.8015], ["H", "2i", 0.4777, 0.3144, 0.4759], ["H", "2i", 0.4681, 0.9447, 0.3506], ["H", "2i", 0.4358, 0.7807, 0.77], ["H", "2i", 0.4461, 0.5323, 0.8855], ["O", "2i", 0.1302, 0.7366, 0.5988], ["O", "2i", 0.1499, 0.9574, 0.8987], ["S", "2i", 0.1782, 0.8892, 0.1849]], "relaxed_in": "r²SCAN+rVV10", "starting_structure": "a measured one from the Crystallography Open Database"}, "ground_state": {"method": "r²SCAN+rVV10", "program": "dft", "energy_above_hull_meV_per_atom": 170, "band_gap_eV": 4.19, "magnetic_order": "none"}, "notes_on_the_results": {"notes": ["Spin–orbit coupling doesn't change the gap in r²SCAN on this structure, and so is taken not to change HSE06's.", "The remaining notes are on the crystal's structure and ground state.", "Its volume ends 7% smaller than in the measured structure from which it began. The calculation leaves out thermal and zero-point expansion."]}, "run_times": {"this_property": ["HSE06 single point with band energies (66 atoms, 12 k-points, bands at 9 k-points): 51 s on 16 vCPUs (Intel Xeon).", "r²SCAN single point, 2 runs (66 atoms): 6 s (24 k-points) and 27 s (72 k-points) on 16 vCPUs.", "r²SCAN single point with band energies, 3 runs (66 atoms, 24 k-points): from 7 s (bands at 24 k-points) to 16 s (bands at 85 k-points) on 16 vCPUs (AMD EPYC), summing to 35 s.", "r²SCAN+SOC single point with band energies (66 atoms, 24 k-points, with a search for the band edges over many further k-points): 22 s on 16 vCPUs (AMD EPYC).", "Together these used 38 vCPU-minutes.", "Of these, the runs added for a study of the band edges with spin–orbit coupling (methods run: r²SCAN, r²SCAN+SOC) used 24 vCPU-minutes.", "A calculation may also rest on runs that weren't added for it."]}}